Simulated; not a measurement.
{"formula": "Na2ZnO2", "space_group": "P2_1/c", "property": "elastic stiffness", "method": {"name": "r²SCAN, from the stresses under strains of about 1% with the atoms relaxed, at 0 K", "program": "dft", "known_error": "In our tests of r²SCAN on semiconductors and insulators without moments, the bulk modulus was typically 6% from the measured one (167 crystals), and the shear modulus 4%, mostly too high (57)."}, "notes": ["The constants are the independent ones, in Voigt's notation, with x along a and y in the plane of a and b.", "The first three moduli are a polycrystal's, as Hill's means of Reuss's and Voigt's bounds, and they give the sound speeds and the Debye temperature. The hydrostatic bulk modulus is a single crystal's, in the limit of zero pressure. The minimum conductivity is Cahill's estimate of what vibrations alone would carry in the same solid fully disordered, at high temperature, and isn't the crystal's.", "An elastically stable crystal can still have unstable vibrations.", "The remaining notes are on the crystal's structure and ground state.", "The gap of an oxide of Zn, Cd, In or tetravalent Sn in r²SCAN is often half the real one."], "caution": "The crystal's structure or ground state is in some doubt; see the notes after the results.", "structure": {"cell": {"a": 7.701, "b": 5.951, "c": 5.67, "beta": 95.09}, "sites": [["Na", "4e", 0.0271, 0.2422, 0.0082], ["Na", "4e", 0.3256, 0.6472, 0.9333], ["Zn", "4e", 0.3647, 0.108, 0.8566], ["O", "4e", 0.1489, 0.5345, 0.2529], ["O", "4e", 0.4395, 0.1208, 0.2017]], "relaxed_in": "r²SCAN", "starting_structure": "a calculated one from the Materials Project"}, "values": {"bulk_modulus_GPa": 67.7, "shear_modulus_GPa": 32.7, "young_modulus_GPa": 84.5, "poisson_ratio": 0.29, "elastically_stable": true, "elastic_constants_GPa": {"C11": 96.1, "C12": 42.0, "C13": 46.7, "C22": 131, "C23": 50.2, "C33": 110, "C44": 35.6, "C55": 28.8, "C66": 35.8, "C15": -3.5, "C25": -1.4, "C35": -1.2, "C46": -7.2}, "density_g_per_cm3": 3.68, "hydrostatic_bulk_modulus_GPa": 67.0, "bulk_modulus_bounds_GPa": [67.0, 68.3], "shear_modulus_bounds_GPa": [32.1, 33.3], "universal_anisotropy_index": 0.2, "bulk_over_shear_modulus": 2.07, "young_moduli_along_x_y_z_GPa": [72.1, 102, 79.8], "linear_compressibilities_along_x_y_z_per_TPa": [6.57, 3.8, 4.56], "longitudinal_sound_speed_km_per_s": 5.5, "transverse_sound_speed_km_per_s": 2.98, "mean_sound_speed_km_per_s": 3.33, "debye_temperature_K": 422, "minimum_lattice_thermal_conductivity_W_per_m_K": 1.2}, "ground_state": {"method": "r²SCAN", "program": "dft", "energy_above_hull_meV_per_atom": 0, "magnetic_order": "none"}, "notes_on_the_results": {"notes": ["The remaining notes are on the crystal's structure and ground state.", "Learned potentials relaxed some other structures of this formula and put them higher, and DFT didn't calculate them, so one may still be lower."]}, "run_times": {"this_property": ["r²SCAN relaxation in a fixed cell for the elastic constants, 5 runs (20 atoms, 72 k-points): from 19 s (1 step) to 77 s (4 steps) on 4 vCPUs, summing to 3.3 min.", "r²SCAN relaxation in a fixed cell for the elastic constants, 4 runs (20 atoms, 72 k-points, 4 steps): 10 to 21 s each on 16 vCPUs (AMD EPYC), summing to 63 s.", "Together these used 30 vCPU-minutes."]}}